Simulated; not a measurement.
{"formula": "Hf2GeN", "space_group": "P6_3/mmc", "property": "orbital make-up of the electronic states", "method": {"name": "r²SCAN, with Löwdin's projections of the states", "program": "our DFT code", "known_error": "In our tests on 61 crystals, our DFT code and VASP agreed within 0.05 eV on a centre and 1 point on a share nine times in ten, but another choice of orbitals often changes a share by 10 to 60% of itself, and typically moves a centre by 0.1 eV, or by 0.3 for an early metal's d and 0.7 for a metal's p."}, "notes": ["Our DFT code projects the states on free atoms' orbitals, made orthogonal by Löwdin's method, and our own script averages over energy, so counts and shares are approximate.", "A shell's centre is the mean energy of the middle 80% of its filled states, over all its element's atoms, and its marks are the means around their 10% and 90% points. Its count includes its share of the bonds, so a formally empty shell has one too.", "What a shell has below the lowest energy that is counted, as in the 2s bands of N, O and F, is left out, so its count can be short.", "Energies are from the Fermi level, and states are counted down to −12 eV, or −17 for Ge 4s. A shell may have gaps between its marks, so its centre is a mean and needn't be a level. Weight in a distant band can pull a mark far out, and the centre too.", "Densities of states are of both spins, and are converged to about 5%, except beside narrow peaks and in dips. Those at the Fermi level are averaged over about 0.1 eV, so beside a steep edge they take in its tail.", "The rest of the states lies in shells that aren't named, such as most elements' outer s, or in no orbital, as between the atoms. Most metals' empty p shells aren't projected on, so their neighbours' counts and shares take in part of that weight.", "These states are calculated without spin–orbit coupling, which would split Hf 5d."], "structure": {"cell": {"a": 3.24, "c": 13.356}, "sites": [["Hf", "4f", "1/3", "2/3", 0.5935], ["Ge", "2c", "1/3", "2/3", 0.25], ["N", "2a", 0, 0, 0]], "relaxed_in": "r²SCAN", "starting_structure": "a calculated one from the Alexandria database"}, "values": {"filled_shells": {"Hf 5d": {"electrons_per_atom": 2.8, "centre_eV": -3.58, "lower_mark_eV": -7.6, "upper_mark_eV": -0.6}, "Ge 4s": {"electrons_per_atom": 1.4, "centre_eV": -9.17, "lower_mark_eV": -11.2, "upper_mark_eV": -5.4}, "Ge 4p": {"electrons_per_atom": 2.8, "centre_eV": -3.44, "lower_mark_eV": -6.8, "upper_mark_eV": -1.2}, "N 2p": {"electrons_per_atom": 4.0, "centre_eV": -6.1, "lower_mark_eV": -7.3, "upper_mark_eV": -4.7}}, "states_at_the_fermi_level_per_eV_per_atom": 0.34, "mean_states_per_eV_per_atom_in_ranges_from_the_fermi_level": {"−1.5 to 0 eV": 0.31, "−0.3 to 0 eV": 0.33, "0 to 0.3 eV": 0.37, "0 to 1.5 eV": 0.49}, "shares_at_the_fermi_level_percent": {"Hf 5d": 69, "Ge 4p": 20, "N 2p": 5, "Ge 4s": 2, "the rest": 4}, "states_at_the_fermi_level_per_eV_per_atom_of_its_element": {"Hf 5d": 0.46, "Ge 4s": 0.023, "Ge 4p": 0.27, "N 2p": 0.069}}, "ground_state": {"method": "r²SCAN", "program": "our DFT code", "energy_above_hull_meV_per_atom": 119, "magnetic_order": "none"}, "notes_on_the_results": {"notes": ["Within 1.5 eV of the Fermi level the density of states, per eV and atom and averaged over about 0.1 eV, is highest (0.69) at +1.20 eV. Within 1.5 eV of the Fermi level it is lowest (0.22) at the lower end of that range."]}, "run_times": {"this_property": ["Our DFT code, r²SCAN single point with density of states (8 atoms, 507 k-points, 2,645-point k-mesh for the density of states): 40 s on 4 vCPUs (AMD EPYC)."]}}